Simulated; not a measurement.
{"formula": "Nb3VRu4", "space_group": "P4/mmm", "property": "orbital make-up of the electronic states", "method": {"name": "r²SCAN, with Löwdin's projections of the states", "program": "our DFT code", "known_error": "In our tests on 61 crystals, our DFT code and VASP agreed within 0.05 eV on a centre and 1 point on a share nine times in ten, but another choice of orbitals often changes a share by 10 to 60% of itself, and typically moves a centre by 0.1 eV, or by 0.3 for an early metal's d and 0.7 for a metal's p."}, "notes": ["Our DFT code projects the states on free atoms' orbitals, made orthogonal by Löwdin's method, and our own script averages over energy, so counts and shares are approximate.", "A shell's centre is the mean energy of the middle 80% of its filled states, over all its element's atoms, and its marks are the means around their 10% and 90% points. Its count includes its share of the bonds, so a formally empty shell has one too.", "Energies are from the Fermi level, and states are counted down to −12 eV, or −17 for Nb 4d and V 3d. A shell may have gaps between its marks, so its centre is a mean and needn't be a level. Weight in a distant band can pull a mark far out, and the centre too.", "Densities of states are of both spins, and are converged to about 5%, except beside narrow peaks and in dips. Those at the Fermi level are averaged over about 0.1 eV, so beside a steep edge they take in its tail.", "The rest of the states lies in shells that aren't named, such as most elements' outer s, or in no orbital, as between the atoms. Most metals' empty p shells aren't projected on, so their neighbours' counts and shares take in part of that weight."], "structure": {"cell": {"a": 2.995, "c": 13.566}, "sites": [["Nb", "1a", 0, 0, 0], ["Nb", "2g", 0, 0, 0.2564], ["V", "1b", 0, 0, 0.5], ["Ru", "2h", 0.5, 0.5, 0.1191], ["Ru", "2h", 0.5, 0.5, 0.3945]], "relaxed_in": "r²SCAN", "starting_structure": "a calculated one from the Alexandria database"}, "values": {"filled_shells": {"Nb 4d": {"electrons_per_atom": 4.1, "centre_eV": -2.88, "lower_mark_eV": -5.0, "upper_mark_eV": -0.5}, "V 3d": {"electrons_per_atom": 3.7, "centre_eV": -2.92, "lower_mark_eV": -4.8, "upper_mark_eV": -0.6}, "Ru 4d": {"electrons_per_atom": 7.3, "centre_eV": -3.09, "lower_mark_eV": -4.9, "upper_mark_eV": -1.1}}, "states_at_the_fermi_level_per_eV_per_atom": 0.87, "mean_states_per_eV_per_atom_in_ranges_from_the_fermi_level": {"−1.5 to 0 eV": 0.72, "−0.3 to 0 eV": 0.96, "0 to 0.3 eV": 0.82, "0 to 1.5 eV": 1.24}, "shares_at_the_fermi_level_percent": {"Ru 4d": 40, "Nb 4d": 40, "V 3d": 10, "the rest": 10}, "states_at_the_fermi_level_per_eV_per_atom_of_its_element": {"Nb 4d": 0.91, "V 3d": 0.7, "Ru 4d": 0.69}}, "ground_state": {"method": "r²SCAN", "program": "our DFT code", "energy_above_hull_meV_per_atom": 58, "magnetic_order": "none"}, "notes_on_the_results": {"notes": ["Within 1.5 eV of the Fermi level the density of states, per eV and atom and averaged over about 0.1 eV, is highest (1.71) at +1.45 eV. Within 1.5 eV of the Fermi level it is lowest (0.46) at −0.65 eV."]}, "run_times": {"this_property": ["Our DFT code, r²SCAN single point with density of states (8 atoms, 432 k-points, 2,420-point k-mesh for the density of states): 15 s on 16 vCPUs (AMD EPYC)."]}}